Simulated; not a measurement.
{"formula": "Mg3HfZr3", "space_group": "P6_3/m", "property": "Bader charges", "method": {"name": "r²SCAN, with Bader's analysis of an all-electron density by linearised augmented plane waves (LAPW), on the structure that was relaxed by PAW", "program": "The DFT code, after a first analysis in the DFT code", "known_error": "LAPW is used since a first analysis by PAW showed a very flat density between the atoms. There a small change of the density can create, remove or multiply the electrons outside the atoms, and the DFT code warns that even a small error or strain can change an atom's charge by over 1 e. We give no figure for LAPW's own error, and these values are for one functional, one volume and one k-mesh, and for its default basis. A larger basis can still change or remove a faint maximum."}, "notes": ["A Bader charge is not an oxidation state: in a salt it's usually smaller, and in an alloy it also counts how the atoms share the space.", "Our own script averages the atoms' charges, and gives any maximum of the density on a bond between two like atoms of a non-metal or metalloid to those atoms.", "Electrons between the atoms, as in an electride, count as an atom's unless the density has a maximum there.", "The values leave out spin–orbit coupling."], "values": {"mean_charges_e": {"Mg": 1.19, "Hf": -1.14, "Zr": -0.81}, "mean_basin_volumes_Å3": {"Mg": 9.4, "Hf": 31.9, "Zr": 32.3}, "electrons_outside_the_atoms_per_formula_unit": 0.02}, "structure": {"cell": {"a": 8.53, "c": 4.991}, "sites": [["Mg", "6h", 0.0487, 0.2375, 0.25], ["Hf", "2c", "1/3", "2/3", 0.25], ["Zr", "6h", 0.4741, 0.3743, 0.25]], "relaxed_in": "r²SCAN", "starting_structure": "a calculated one from the Alexandria database"}, "ground_state": {"method": "r²SCAN", "program": "dft", "energy_above_hull_meV_per_atom": 54, "magnetic_order": "none"}, "notes_on_the_results": {"notes": ["The density has maxima away from the nuclei, whose 0.02 electrons per formula unit belong to no atom.", "Those maxima are faint: on the way to a nearby nucleus the density falls by at most 0.0001%. The charges of a formula unit's atoms add up to the electrons outside the atoms, and so depend on them too.", "A run by PAW on the same build, with a cutoff of 700 eV, has 0.02 electrons per formula unit outside the atoms, and the same charges within 0.02 e."]}, "run_times": {"this_property": ["r²SCAN single point with Bader charges (14 atoms, 360 k-points): 39 s on 16 vCPUs (Intel Xeon).", "r²SCAN all-electron LAPW single point with Bader charges (14 atoms, 360 k-points): 3.1 min on 4 vCPUs (Intel Xeon).", "r²SCAN single point with Bader charges (14 atoms, 360 k-points, 700 eV cutoff): 42 s on 4 vCPUs (Intel Xeon).", "Together these used 26 vCPU-minutes."]}}